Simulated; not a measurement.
{"material": "Fd-3m LuIr₂(100) on Pm-3n W(100)", "family": "joints between two conductors", "design": {"substrate": "W Pm-3n", "film": "LuIr2", "fit": 1}, "method": "One abrupt interface between two stoichiometric slabs in vacuum, at 0 K, with the film strained to the substrate. Indices are on the axes of each space group's standard setting. Each crystal was relaxed beforehand in r²SCAN+rVV10 in VASP. The learned potential PET-MAD ranked its faces and endings, and with D3 chose the arrangement, and but for magnetic metals and some other magnets set the film's thinning and inner displacements and each slab's far face, which DFT holds as they are. r²SCAN+rVV10 in our DFT code (PAW, 480 eV, dipole correction) relaxed up to 6 Å on each side of the interface, and the same atoms of each slab alone, for up to three pairs of endings. The values are those of the pair with the highest work of separation less the cost of its two cuts, which is the potential's less what the bare slabs gain in DFT.", "check_against_measurements": {"summary": "The works were compared with published values for 30 pairs. The 6 pairs of solid elements, whose values rest on estimated surface energies, were 0.27 J/m² off (root mean square), but the 24 of a metal on a carbide, nitride or boride, mostly measured as liquid drops and then raised by 28% (the median by which the solid metals' calculated surface energies exceed their liquids' measured surface tensions), were 1.3 J/m² too high on average, and their differences hardly beat predicting none (1.15 against 1.26 J/m²). The work functions of 41 faces, nearly all of elements, were 0.31 eV off, and 0.11 eV too low on average. Works between other compounds, and the distance, are unchecked. About a fifth of the library was added after this comparison: most of its magnets, ordered alloys and semimetals, every crystal of over 24 atoms, and those with Pr, Nd or a noble gas.", "properties": {"work of separation": {"bar": "missed, with an error in a change of 1.18 J/m², against a bar of 0.45 and 1.44 for predicting no change", "least_change_taken_as_resolved": "1.45 J/m²"}, "contact potential": {"bar": "missed, with an error in a change of 0.41 eV, against a bar of 0.30 and 0.82 for predicting no change", "least_change_taken_as_resolved": "0.45 eV"}}}, "known_limit": "Where our DFT code holds a lanthanide's 4f shell in the core, it uses pslibrary's PAW files with an added f projector. That projector was set by agreement with VASP, so a repeat in VASP isn't wholly independent.", "warnings": ["The 4f electrons of Lu are held in the core, as for a trivalent atom, by pslibrary's PAW files with an added f projector that was set by agreement with VASP.", "Nothing tests how far the two crystals would react in time, or whether this interface could be grown. Other faces, endings or oxygen contents can give very different values."], "substrate": {"formula": "W", "space_group": "Pm-3n", "lattice_lengths_A": [5.037, 5.037, 5.037], "face": "(100)", "cells_in_the_ending": 1, "outer_planes_before_relaxing": "W, W₃ at 1.3 Å, W at 2.5 Å", "bare_work_function_eV": 4.4}, "film": {"formula": "LuIr2", "space_group": "Fd-3m", "lattice_lengths_A": [7.431, 7.431, 7.431], "face": "(100)", "cells_in_the_ending": 1, "outer_planes_before_relaxing": "Ir₂, Lu at 0.9 Å, Ir₂ at 1.9 Å, Lu at 2.8 Å", "on_the_relaxed_bare_face": "each element's outermost atom lies at a depth of 0.0 Å for Ir and 0.7 Å for Lu", "note": "The lattice lengths are the unstrained crystal's, and the bare levels the strained film's.", "bare_work_function_eV": 4.96}, "fit": "1 cell of LuIr₂(100) on 1 of W(100), with [011] along [010], in 25.4 Å² and 41 atoms; the film is strained by −4.1% and −4.1% in the plane and +5.3% along its normal", "values": {"work_of_separation_J_per_m2": 6.03, "shortest_distance_across_A": 2.55, "contact_potential_eV": 0.55}, "standard_errors": {}, "definitions": {"work_of_separation_J_per_m2": "The energy to part the interface into two relaxed slabs, with the film still strained.", "shortest_distance_across_A": "The shortest distance between an atom of the substrate and one of the film.", "contact_potential_eV": "The film's work function less the substrate's, on the bare faces that join."}, "search": ["the learned potential PET-MAD, with D3's dispersion, relaxed 96 placings of 6 pairs of endings, and has a work of separation of 6.62 J/m² for this one", "W ends, before relaxing and in one cell of its face, in W, W₃ at 1.3 Å, W at 2.5 Å", "LuIr₂ ends, before relaxing and in one cell of its face, in Ir₂, Lu at 0.9 Å, Ir₂ at 1.9 Å, Lu at 2.8 Å"], "other_endings": ["in the same DFT with W ending in W₃, W at 1.3 Å, W₃ at 2.5 Å and LuIr₂ ending in Lu, Ir₂ at 0.9 Å, Lu at 1.9 Å, Ir₂ at 2.8 Å, which ranks 0.56 J/m² behind: contact potential −1.74 eV and work of separation 5.48 J/m², with a bare work function of 5.13 eV for W, a bare work function of 3.39 eV for LuIr₂ and Ir–W nearest across (its joined cell's furthest atom, of Lu, moved 0.30 Å)", "in the same DFT with W ending in W₃, W at 1.3 Å, W₃ at 2.5 Å, which ranks 0.64 J/m² behind: contact potential −0.17 eV and work of separation 5.41 J/m², with a bare work function of 5.13 eV for W and Ir–W nearest across (its joined cell's furthest atom, of W, moved 0.37 Å)"], "bonding": "shortest distance across 2.55 Å (Ir–W, the film's atom first); contacts within 1.17 times their covalent radii and 0.7 Å of both atoms' shortest: Ir–W 47.3 per nm² at 2.55–3.02 Å, Lu–W 15.8 per nm² at 3.04–3.38 Å", "structure": {"cell_A": [[5.037, 0.0, 0.0], [0.0, 5.037, 0.0], [0.0, 0.0, 38.4]], "symbols": "W W W W W W W W W W W W W W W W W W W W Lu Ir Ir Lu Ir Ir Lu Ir Ir Lu Ir Ir Lu Ir Ir Lu Ir Ir Lu Ir Ir", "substrate_atoms": 20, "positions_from_the_learned_potential_A": [[2.52, 2.52, 6.9], [1.27, 5.03, 7.03], [3.79, 0.0, 7.03], [5.04, 2.52, 7.89], [0.0, 5.04, 9.36], [2.52, 1.27, 9.36], [2.52, 3.77, 9.36], [0.0, 2.52, 10.53], [2.52, 2.52, 11.83], [1.26, 0.0, 11.83], [3.78, 0.0, 11.83], [5.03, 2.52, 13.1], [5.03, 0.0, 14.34], [2.51, 1.26, 14.32], [2.52, 3.78, 14.33], [5.03, 2.52, 15.67], [2.51, 2.52, 16.77], [1.22, 5.03, 16.82], [3.8, 0.01, 16.82], [0.0, 2.55, 18.26], [2.5, 2.52, 31.5], [5.02, 1.21, 30.72], [5.02, 3.85, 30.71], [2.5, 0.01, 29.57], [1.23, 2.52, 28.75], [3.77, 2.53, 28.76], [5.02, 0.0, 27.67], [2.5, 3.78, 26.8], [2.51, 1.27, 26.8], [5.03, 2.52, 25.82], [3.76, 0.0, 24.84], [1.25, 0.0, 24.84], [2.49, 2.5, 23.87], [0.0, 1.23, 22.85], [5.01, 3.74, 22.92], [2.47, 5.02, 21.93], [1.1, 2.57, 20.82], [3.62, 2.48, 21.05], [4.98, 0.03, 19.97], [2.6, 3.8, 19.01], [2.41, 1.25, 19.0]], "relaxed_positions_A": [[2.52, 2.52, 6.9], [1.27, 5.03, 7.03], [3.79, 0.0, 7.03], [5.04, 2.52, 7.89], [0.0, 5.04, 9.36], [2.52, 1.27, 9.36], [2.52, 3.77, 9.36], [0.0, 2.52, 10.53], [2.52, 2.52, 11.83], [1.26, 0.0, 11.83], [3.78, 0.0, 11.83], [5.04, 2.52, 13.1], [5.04, -0.0, 14.33], [2.52, 1.26, 14.34], [2.52, 3.77, 14.34], [5.04, 2.52, 15.67], [2.52, 2.52, 16.82], [1.24, 5.03, 16.84], [3.8, 0.0, 16.84], [0.01, 2.52, 18.27], [2.52, 2.52, 31.55], [5.04, 1.2, 30.77], [5.04, 3.85, 30.76], [2.52, 0.0, 29.62], [1.24, 2.52, 28.8], [3.79, 2.52, 28.81], [5.04, 0.0, 27.73], [2.52, 3.78, 26.85], [2.53, 1.26, 26.85], [5.04, 2.52, 25.87], [3.78, -0.0, 24.89], [1.26, 0.0, 24.89], [2.52, 2.51, 23.9], [0.04, 1.25, 22.93], [5.01, 3.77, 22.95], [2.52, 5.03, 21.95], [1.24, 2.58, 20.96], [3.81, 2.46, 20.95], [5.04, -0.0, 19.98], [2.63, 3.79, 19.03], [2.41, 1.25, 19.03]], "largest_force_eV_per_A": 0.068}, "run_times": ["structure search with the learned potential PET-MAD and D3 (41 atoms): 236 s on 16 vCPUs (AMD EPYC).", "r²SCAN+rVV10 relaxation of a slab in our DFT code, 5 runs (21 to 41 atoms): 79 to 649 s each on 16 vCPUs (AMD EPYC, Intel Xeon).", "r²SCAN+rVV10 single point of a slab in our DFT code, 5 runs (21 to 41 atoms): 31 to 167 s each on 16 vCPUs (AMD EPYC).", "r²SCAN+rVV10 relaxation of a slab in our DFT code, 2 runs (20 atoms): 29 to 86 s each on 16 vCPUs (AMD EPYC, Intel Xeon).", "r²SCAN+rVV10 single point of a slab in our DFT code, 2 runs (20 atoms): 12 to 15 s each on 16 vCPUs (AMD EPYC)."]}